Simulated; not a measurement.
{"formula": "Au4InBi", "space_group": "F-43m", "property": "relaxed structure and formation energy", "method": {"name": "r²SCAN", "program": "our DFT code", "known_error": "On alloys and other crystals with few anions or none in our tests, it missed measured formation enthalpies by 0.05 eV per atom and volumes by 1.5% on average. Its competing phases and elements may have used any of our builds. Put on one zero, their energies agreed within 0.13 meV per atom in nine of ten, but about one magnetic run in fifty ended in another state."}, "notes": ["A learned potential took the relaxation's first steps, and DFT finished it. No distortion of lower symmetry was looked for, except any that an order of spins or orbitals brings, so the crystal may be unstable against one.", "The hull is built from a list of measured and predicted phases of these elements, in the same method. Most of those were relaxed by a learned potential and then loosely by DFT, which in a few left the potential's cell as it was.", "In our tests the cohesive energies of 22 transition metals missed by 0.4 eV per atom on average, and a compound carries its elements' errors in proportion.", "The states at the Fermi level are averaged over about 0.1 eV.", "The formation energy is relative to fcc Au, tetragonal In and rhombohedral Bi.", "Our list of phases has no other structure of this formula, so none was compared."], "values": {"formation_energy_eV_per_atom": -0.015, "energy_above_hull_meV_per_atom": 88, "cohesive_energy_eV_per_atom": 3.08, "band_gap_eV": 0.0, "states_at_fermi_level_per_eV_per_atom": 0.32, "unenhanced_sommerfeld_coefficient_mJ_per_K2_per_mol_of_atoms": 0.77, "density_g_per_cm3": 14.7, "volume_Å3_per_atom": 20.93, "magnetic_order": "none", "formation_energy_with_spin_orbit_eV_per_atom": 0.002, "band_gap_with_spin_orbit_eV": 0.0, "states_at_fermi_level_with_spin_orbit_per_eV_per_atom": 0.29, "dimensions_of_bonding": 3, "is_polar": false, "nearest_neighbours_Å": {"Au–Au": 2.81, "Au–Bi": 3.3, "Au–In": 3.3}, "neighbours": {"Au": "6 Au at 2.81 Å, 3 In at 3.30 Å and 3 Bi at 3.30 Å [icosahedron]", "In": "12 Au at 3.30 Å and 4 Bi at 3.44 Å", "Bi": "12 Au at 3.30 Å and 4 In at 3.44 Å"}, "lowest_mixture_of_other_formulas": [{"formula": "Au2InBi", "space_group": "Pmmn", "share_of_atoms": 0.667, "formation_energy_eV_per_atom": -0.155, "structure_is_by_analogy": true}, {"formula": "Au", "share_of_atoms": 0.333}], "energy_above_that_mixture_meV_per_atom": 88}, "structure": {"cell": {"a": 7.95}, "sites": [["Au", "16e", 0.6251, 0.6251, 0.6251], ["In", "4a", 0, 0, 0], ["Bi", "4c", 0.25, 0.25, 0.25]], "relaxed_in": "r²SCAN", "before_relaxation": {"source": "a calculated one from the Alexandria database", "space_group": "F-43m", "cell": {"a": 8.022}, "sites": [["Au", "16e", 0.6251, 0.6251, 0.6251], ["In", "4a", 0, 0, 0], ["Bi", "4c", 0.25, 0.25, 0.25]]}}, "notes_on_the_results": {"notes": ["The values with spin–orbit coupling rest on a further run, with no atom moved. All the others leave it out. In our tests on six compounds, our DFT code and VASP differed by 0.01 eV per atom on average in the coupling's effect on the formation energy. The coupling's change in the states at the Fermi level is only rough, above all near a band's edge, since its tetrahedra aren't corrected for the bands' curvature.", "Spin–orbit coupling's change in the crystal's energy is from a second pair of runs, with it and without it, on a k-mesh about twice as fine as usual for those. On the usual one, the run without it missed the ground state's energy by 10 meV per atom, and on the finer one by 2. The coupling's change in the formation energy differs by 5 meV per atom between the two meshes, and no finer one was tried. Its other changes are from the first pair.", "No lower state came from starting with parallel spins."]}, "run_times": {"relaxation_and_ground_state": ["The learned potential PET-MAD, first guess at the structure, which DFT may not use (6 atoms): 9 s on 4 vCPUs (AMD EPYC).", "Our DFT code, r²SCAN single point, 4 runs (6 atoms): from 11 s (4×4×4 k-mesh, spin-polarised) to 17 s (7×7×7 k-mesh, spin-polarised, light settings) on 4 vCPUs (Intel Xeon), summing to 53 s.", "Our DFT code, r²SCAN relaxation, 2 runs (6 atoms): 15 s (9×9×9 k-mesh, 4 steps) and 19 s (7×7×7 k-mesh, 5 steps) on 4 vCPUs (Intel Xeon).", "Our DFT code, r²SCAN single point with band energies (6 atoms, 7×7×7 k-mesh, bands at 72 k-points): 19 s on 4 vCPUs (Intel Xeon).", "Our DFT code, r²SCAN single point with density of states, 2 runs (6 atoms): 9 s (5×5×5 k-mesh, 10×10×10 k-mesh for the density of states) and 15 s (10×10×10 k-mesh) on 4 vCPUs (Intel Xeon).", "Our DFT code, r²SCAN+SOC single point with density of states (6 atoms, 5×5×5 k-mesh, 10×10×10 k-mesh for the density of states): 25 s on 16 vCPUs (Intel Xeon).", "Our DFT code, r²SCAN+SOC single point with density of states (6 atoms, 10×10×10 k-mesh): 1.8 min on 4 vCPUs (Intel Xeon).", "Together these used 23 vCPU-minutes."]}}